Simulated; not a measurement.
{"film": "Mo", "face": "Mo(110)", "precursor": "MoO2I2", "co_reactants": ["HI", "H2"], "about": "A calculated cycle of thermal atomic layer deposition (ALD), in growth on one face of the film itself, so it says nothing of nucleation on another material. Its values are calculated, and use a measurement only where they say so. The precursor and the process may never have been tried, and volatility wasn't calculated. * marks an adsorbed species, (g) a gas and (s) a solid. Formulas show which atoms are joined, and no multiple bonds.", "caveat": "In rev-vdW-DF2's tests of this slab with Cl, CO and an adatom, a finer k-mesh than the energies' moved an energy of adsorption by up to 0.03 eV (1.5%), a wider cell (where the site was the same) by 0.02 eV (0.8%), and more held layers by 0.02 eV (0.9%), where the percentages are of those energies' mean size.", "series": ["Thermal ALD on Mo(110) with HI and then H2, in which the metal's precursor changes", "Thermal ALD on Mo(110) from MoO2I2, in which the co-reactant changes", "Thermal ALD from MoO2I2 and HI and then H2, in which the film or its face changes"], "conditions": "MoO2I2 at 10 Pa for 2 s, then HI at 100 Pa for 10 s, then H2 at 100 Pa for 10 s, each followed by 5 s in vacuum.", "method": {"slab": "The slab was cut from the crystal at rev-vdW-DF2's lattice (a = 3.149 Å), and is 6.7 Å thick, with its lowest 50% of atoms held.", "dft": "Plane-wave PAW DFT in our DFT code. Each adsorbed fragment and each step was calculated alone on a slab about 11 to 14 Å wide. Learned potentials proposed poses and paths, and rev-vdW-DF2 gave the structures and the adsorbates' harmonic vibrations. r²SCAN+rVV10, optB88-vdW and RPBE are single points on those. optB88-vdW is close kin to rev-vdW-DF2, so their agreement shows little. RPBE has no dispersion, and can leave a molecule unbound on those structures, which acts as a false barrier to its landing, so its kinetics means little for bulky precursors.", "network": "The steps were listed by rule: the loss of each ligand, the scissions of small fragments, chosen transfers of H and of ligands, and the ways to volatile products. A step outside that list may be faster. A metal complex or silane that any of our cycles doses is taken only in the pose in which it lands, even where a step makes it on the face. Some have a form that is lower by 0.2 to about 2 eV, so such a step can be far too slow.", "rates": "Harmonic transition-state theory, on the adsorbates' own modes less a saddle's lowest, with those under 50 cm⁻¹ raised to that, and ideal gases with their full entropy. There's no tunnelling, and equivalent paths count once. Diffusion and a molecule's landing in its adsorbed state are assumed to have no barrier. An atom joins or leaves a solid, with no barrier, as a bare adatom. On a flat face a lone one usually lies well above the solid, so the last ligand may leave more easily at a real step or island. A metal atom can also do so with one of the face's O, as at a kink, and in a further run with one halogen. Either can give etching, which may or may not be real. Where DFT's layers of a compound film's own elements, or of Al or Zn, gather into islands, atoms also pass straight between those and the solids, which can speed etching as well as growth, though a step's values are a lone adatom's. Other atoms first have to leave theirs.", "simulation": "Our own mean-field rate equations, with 15 sites a nm² and nothing fitted to measurements, ran from the clean face for up to 100 cycles. Residues can go on building up for thousands, so even a growth that isn't marked as still changing may later fall, or stop. By-products never return, one with a metal, Si or B but no C or H leaves no faster than its vapour pressure in that functional allows (where it isn't also a reactant, and the calculated solids and 100 Pa of O2 can make it up; RPBE's is often many powers of ten above the others', and can give false etching), and the face keeps its structure. In a cycle, residues stay on top and block the face, and a solid that their chemical potentials favour is only noted. The precursor was also run by itself, on the steps that all its cycles on this face share, and once more with its metal's carbides, nitrides, oxides and phosphides free to grow and one atomic layer of the film within reach. Any carbon of its own can also become graphite, with no barrier, in a third such run, and in no other. In those three its own O, and its N except on a nitride, are crowded as its other fragments are. No other solid has a surface of its own, so the model can miss the growth of an oxide that ends a real window. The cycles ended sooner only where they repeated exactly, or were very slow to integrate. Any others are marked as still changing if their deposit varied by over 5% plus 0.005 atoms a nm² in the last 30, unless they swing. A swing's mean can depend on the time steps. Bare foreign adatoms that are under 1e-20 a site name no solid, unless the face also holds islands of them, or bare carbon chains. A gas whose solids weren't calculated is assumed to have another halide's vapour pressure: MoOI4 takes MoOBr4's. In rev-vdW-DF2 at 300 °C, 37 pairs of one metal's like chlorides, bromides and iodides, of which at least one was under 100 Pa, differed by a mean 0.8 powers of ten (6% of the free energy of vaporisation), and Mo's and Rh's fluorides by up to 4.", "crowding": "A fragment's binding weakens as in DFT's layers of it, or of one with the same two or more atoms other than H, and steeply beyond the densest, which a small cell can make too sharp for a large ligand. Any other, and NH3, is raised by the layer's spreading pressure times its van der Waals footprint, and if it's volatile by at most its binding. Any attraction in DFT's layers is left out, unless single atoms gather into islands. A gas with a calculated vapour pressure counts as volatile above 1e-4 Pa, a sharp switch that can itself start or stop the growth. Only this cycle's own layers lend their curves, so another cycle on this face may crowd the same fragment differently. A molecule that may lie on top of the layer takes almost no room, so one that evaporates slowly can pile up past a layer. A metal complex's saddle is raised as its reactants are, and any other by the mean of its two sides. There are no hydrogen bonds between unlike species, so NH3 and H2O are hindered too much. In 5678 of our rev-vdW-DF2 calculations of a fragment or a saddle in a layer of another, made after this rule was chosen, the mean rise was 0.52 eV, and 0.80 eV by this rule, whose mean error was 0.50 eV (77% of the rises' mean size). 40% of those layers were of O, CO, Cl or F, and 75% on pure metals. A full layer can jam, since a step's products need their whole size in it, which can give a false lack of growth. Growth can be very sensitive to those sizes: making one residue 7% smaller cut one cycle's a hundredfold, and giving fragments that differ only in H their own sizes, in place of one, moved some onsets by over 200 K, in several functionals alike. The model also assumes that H crowds only H, that bare metal atoms crowd only each other, that a co-reactant's own O, N, halogen, Si, B, Al or Zn species crowd only each other (but for O beside a halide or oxide precursor), and that all the rest crowd each other. In DFT's layers those groups do crowd each other. The assumption stands in for a real layer's defects and for reactions on top of it, so the groups' amounts can add up to more than a real face holds. One further run has a single group."}, "checks_against_measurements": ["This model missed our pass mark against published processes (70% of each outcome right, and temperatures within 50 K, better than guessing their median and 75% in order). So did an earlier version, whose cases guided its changes. It ran at its own doses, on flat faces, and is fitted to no case, but wasn't built blind to any. Growth counted, self-limited or not, at any temperature that the paper tried, unless one foreign solid stayed favoured. The figures are rev-vdW-DF2's. Its new cases are too few for a pass. Of 6 processes that grew the metal, it grew it in 3, but all of those are just old cases with one more dose. In 6 that grew an oxide or a nitride, it grew no metal, but nothing else either. For 7 precursors, its temperatures of decomposition were a mean 219 K from the published ones (42% of the absolute temperature; +162 K with its sign), or 120 K (23%; +40 K) if their carbon can become graphite, against 85 K for guessing their median. Many of the published ones are only upper bounds, and one is disputed. On the old cases, which are no test of the changes, it grew the metal in 19 of the 24 that did (RPBE in 4, and rev-vdW-DF2 in 2 if every adsorbate crowds every other), and wrongly in 3 of the 11 that didn't. It was off by 78 K (16%; +58 K) in 18 lowest reported temperatures of growth, against 47 K for guessing, and by 267 K (50%; +255 K) in 8 of decomposition, or 126 K (24%; +37 K) with graphite, against 86 K. Temperatures outside 50 to 650 °C count as those ends, and without graphite 9 of the 15 precursors didn't decompose below 650 °C. Most of the processes that grew the metal burn the ligands of Ru, Rh or Ir, and none confirms the model's growth from a chloride, or of a silicide or an aluminide.", "Against the tabulated enthalpies of 26 whole reactions of 12 precursors (halides, carbonyls and RuO₄), for each molecule of precursor, the mean absolute error was 1.57 eV (47% of the mean size) in rev-vdW-DF2, 1.59 (47%) in r²SCAN+rVV10, 1.94 (57%) in optB88-vdW and 1.76 (52%) in RPBE. Every one was too far uphill in every method, so the methods' spread doesn't show this error. VASP repeated three of them in all but RPBE, and was a further 0.05 to 0.36 eV uphill (2% to 13% of the error). In rev-vdW-DF2, 93 differences between them of over 0.3 eV (5.1 on average) were 15% off, and 95% had the right sign. So rev-vdW-DF2 missed our pass mark (0.5 eV and 15%). For 3 that burn two precursors' ligands, the mean absolute error was 5.53 eV (8.9% of the mean size) in rev-vdW-DF2, 4.46 (7.1%) in r²SCAN+rVV10, 5.67 (9.1%) in optB88-vdW and 4.88 (7.8%) in RPBE. So rev-vdW-DF2 missed our pass mark (the same).", "Against 15 barriers of small molecules on Ru, Rh, Ir and NiAl, derived from measurements (three are those of functionals that match molecular beams, one of them RPBE), the mean absolute error was 0.41 eV (46% of the mean size) in rev-vdW-DF2, 0.50 (55%) in r²SCAN+rVV10, 0.35 (39%) in optB88-vdW and 0.16 (18%) in RPBE. On average rev-vdW-DF2 put the 7 from the gas 0.56 eV (77%) too low, the 5 splittings on the surface 0.29 eV (31%) too low and the 3 recombinations 0.28 eV (22%) too high. In rev-vdW-DF2, 29 differences between them of over 0.2 eV (0.87 on average) were 58% off, and 86% had the right sign. So rev-vdW-DF2 missed our pass mark (0.2 eV and 25%, with differences under 50% off and 85% right in sign). RPBE met it. Trends between faces are barely tested. No measured case had a halogen, a precursor or a large ligand, or was on Mo or a silicide.", "Against 9 binding energies of H, O and small molecules on Ru, Rh and Ir, derived from measurements, the mean absolute error was 0.33 eV (29% of the mean size) in rev-vdW-DF2, 0.49 (43%) in r²SCAN+rVV10, 0.33 (29%) in optB88-vdW and 0.29 (25%) in RPBE. In rev-vdW-DF2, all of them were too strong. RPBE's error is mostly that of NH₃ and two alkanes, which it binds too weakly or not at all. In rev-vdW-DF2, 7 differences between them of over 0.2 eV (0.61 on average) were 25% off, and 100% had the right sign. So rev-vdW-DF2 missed our pass mark (0.2 eV and 25%, with differences under 50% off and 85% right in sign). Trends between faces are barely tested. No measured case had a halogen, a precursor or a large ligand, or was on Mo or a compound."], "this_network": {"fragments": 26, "steps": {"with a saddle": 32, "with no saddle on their lowest proposed path": 2, "with an estimated top": 1, "dropped, since a fragment of theirs falls apart by itself": 6, "left out for want of a value": 1}, "layers": 4, "left_out": ["MoI* + H* → Mo* + HI*"]}, "how_steps_are_given": "Each functional's list is the reaction energy and the barrier (electronic, in eV), and log10 of the rate constant per second at 200, 300 and 400 °C. All are for the bare face, and count from reactants that lie apart, so crowding changes them. A rate is the constant times each reactant's coverage, and a landing's is for one site at its dose's pressure. The bonds and the prefactor are rev-vdW-DF2's, and the prefactor goes with the electronic barrier at 300 °C. The lists of fastest steps rank only scissions, chosen transfers and desorption, and not additions or most other reverse steps, which may be faster.", "cycle": {"simulation": "rev-vdW-DF2's at 400 °C", "outcome": "no growth of Mo, with solid MoO2 favoured", "route": "A closed route for one unit of film, which doesn't run at any useful rate. It's pieced together from the commonest steps in any of that simulation's cycles, with a preference for taking up a co-reactant and for ordinary by-products. On balance this route takes up no HI.", "net": {"reaction": "MoO2I2(g) + 3 H2(g) → Mo(s) + 2 H2O(g) + 2 HI(g)", "electronic energy, and free energy at 200, 300 and 400 °C with each gas at 1 bar, in eV": {"rev-vdW-DF2": [0.58, 0.73, 0.7, 0.68], "r²SCAN+rVV10": [0.41, 0.57, 0.54, 0.51], "optB88-vdW": [0.91, 1.07, 1.04, 1.01], "RPBE": [0.82, 0.98, 0.95, 0.93]}, "agreement": "The functionals agree on the sign at 300 °C, where they differ by up to 0.50 eV, or 62% of its mean size.", "by_other_methods": {"about": "Enthalpy at 298 K, partly from measurement. The gases and the solid's free atoms are in each method, in Gaussians, with rev-vdW-DF2's vibrations. The atoms condense by their elements' measured enthalpies of sublimation (CRC Handbook, 2000), and a compound forms from its elements in rev-vdW-DF2. It has no spin–orbit coupling, whose lowering of a heavy atom would put deposition further downhill. No rate or simulation uses it. Against the tabulated enthalpies of 12 reductions of gaseous halides and oxides by H₂, the mean absolute error was 0.46 eV (20% of the mean size) in ωB97M-V, 0.55 (23%) in ωB97M(2) and 0.35 (15%) in CCSD(T). So ωB97M-V missed our pass mark (0.5 eV and 15%). On the 26 reactions by which the slabs' methods were checked, the mean absolute error was 0.72 eV (21% of the mean size) in ωB97M-V, 0.85 (25%) in ωB97M(2) and 0.32 (9.4%) in CCSD(T). On the 3 that burn ligands, the mean absolute error was 1.68 eV (2.7% of the mean size) in ωB97M-V, 1.68 (2.7%) in ωB97M(2) and 0.32 (2.1%) in CCSD(T) (on the 1 that gave a value). No scored case had Rh or Ir.", "enthalpy_at_25_°C_eV": {"CCSD(T)": -0.52, "ωB97M-V": -1.25, "ωB97M(2)": -0.01}}}, "doses": [{"dose": "MoO2I2", "sum": "MoO2I2(g) + 2 H* → Mo(s) + 2 HI(g) + 2 O*", "steps": [{"step": "MoO2I2(g) → MoO2I2*", "rev-vdW-DF2": [-6.28, 0.0, 3.6, 3.6, 3.5], "r²SCAN+rVV10": [-7.0, 0.0, 3.6, 3.6, 3.5], "optB88-vdW": [-6.14, 0.0, 3.6, 3.6, 3.5], "RPBE": [-4.01, 0.0, 3.6, 3.6, 3.5]}, {"step": "MoO2I2* → MoO2* + 2 I*, with no saddle by assumption", "note": "Many starts of MoO2I2* fell apart as they relaxed on the learned potential PET-MAD, so the simulation lets it split and rejoin with no saddle, beside any path that has one. DFT didn't test that.", "reaction_energy_eV": {"rev-vdW-DF2": -0.54, "r²SCAN+rVV10": -0.49, "optB88-vdW": -0.56, "RPBE": -0.6}}, {"step": "MoO2* → MoO* + O*", "rev-vdW-DF2": [0.02, 10.8, 11.1, 11.3], "r²SCAN+rVV10": [-0.01, 10.8, 11.1, 11.3], "optB88-vdW": [-0.01, 0.15, 11.0, 11.3, 11.5], "RPBE": [-0.07, 0.07, 11.8, 11.9, 12.0], "bonds_at_the_saddle": "Mo–O 3.15 Å", "log10_prefactor": 12.6}, {"step": "MoO* → Mo(s) + O*, as at a kink, with no saddle by assumption", "reaction_energy_eV": {"rev-vdW-DF2": -1.58, "r²SCAN+rVV10": -1.63, "optB88-vdW": -1.51, "RPBE": -1.52}}, {"step": "H* + I* → HI*", "times": "2", "rev-vdW-DF2": [2.44, 2.46, -13.0, -8.4, -5.2], "r²SCAN+rVV10": [2.66, 2.68, -15.2, -10.3, -6.8], "optB88-vdW": [2.44, 2.46, -12.9, -8.4, -5.2], "RPBE": [2.37, 2.41, -12.4, -8.0, -4.9], "bonds_at_the_saddle": "I–H 1.74 Å", "log10_prefactor": 13.2}, {"step": "HI* → HI(g)", "times": "2", "rev-vdW-DF2": [0.91, 0.91, 5.8, 7.4, 8.5], "r²SCAN+rVV10": [1.01, 1.01, 4.8, 6.6, 7.8], "optB88-vdW": [0.89, 0.89, 6.1, 7.6, 8.7], "RPBE": [0.32, 0.32, 12.2, 12.6, 12.9], "log10_prefactor": 15.4}]}, {"dose": "H2", "sum": "3 H2(g) + 2 O* → 2 H2O(g) + 2 H*", "steps": [{"step": "H2(g) → H2*", "times": "3", "rev-vdW-DF2": [-0.4, 0.0, 5.8, 5.7, 5.7], "r²SCAN+rVV10": [-0.49, 0.0, 5.8, 5.7, 5.7], "optB88-vdW": [-0.35, 0.0, 5.8, 5.7, 5.7], "RPBE": [-0.21, 0.0, 5.8, 5.7, 5.7]}, {"step": "H2* → 2 H*, with no saddle by assumption", "times": "3", "note": "Many starts of H2* fell apart as they relaxed on the learned potential PET-MAD, so the simulation lets it split and rejoin with no saddle, beside any path that has one. DFT didn't test that.", "reaction_energy_eV": {"rev-vdW-DF2": -1.01, "r²SCAN+rVV10": -1.13, "optB88-vdW": -0.99, "RPBE": -0.95}}, {"step": "H* + O* → OH*", "times": "4", "rev-vdW-DF2": [1.12, 1.76, -4.9, -1.6, 0.7], "r²SCAN+rVV10": [1.17, 1.86, -5.9, -2.5, 0.0], "optB88-vdW": [1.12, 1.82, -5.4, -2.1, 0.3], "RPBE": [1.11, 1.74, -4.6, -1.4, 0.8], "bonds_at_the_saddle": "O–H 1.16 Å", "log10_prefactor": 13.9}, {"step": "2 OH* → H2O* + O*", "times": "2", "rev-vdW-DF2": [0.32, 0.55, 8.0, 8.9, 9.5], "r²SCAN+rVV10": [0.41, 0.61, 7.4, 8.4, 9.1], "optB88-vdW": [0.34, 0.58, 7.7, 8.6, 9.2], "RPBE": [0.06, 0.52, 8.4, 9.2, 9.7], "bonds_at_the_saddle": "O–H 1.19 Å, H–O 1.23 Å", "log10_prefactor": 13.7}, {"step": "H2O* → H2O(g)", "times": "2", "rev-vdW-DF2": [0.68, 0.68, 8.4, 9.4, 10.2], "r²SCAN+rVV10": [0.79, 0.79, 7.2, 8.5, 9.3], "optB88-vdW": [0.69, 0.69, 8.3, 9.4, 10.1], "RPBE": [0.29, 0.29, 12.5, 12.9, 13.1], "log10_prefactor": 15.4}]}]}, "competing_reactions": {"fastest_steps_of_each_reactant_and_ligand": {"MoO2I2*": [{"step": "MoO2I2* → MoO2* + 2 I*, with no saddle by assumption", "values": "as above"}, {"step": "MoO2I2* → MoO2I* + I*", "rev-vdW-DF2": [-0.36, 0.35, 9.0, 9.6, 10.1], "r²SCAN+rVV10": [-0.3, 0.39, 8.6, 9.3, 9.8], "optB88-vdW": [-0.38, 0.29, 9.6, 10.2, 10.5], "RPBE": [-0.38, 0.33, 9.2, 9.8, 10.3], "bonds_at_the_saddle": "Mo–I 3.85 Å", "log10_prefactor": 12.7}, {"step": "MoO2I2* → MoOI2* + O*", "rev-vdW-DF2": [-0.27, 0.42, 8.5, 9.2, 9.8], "r²SCAN+rVV10": [-0.24, 0.45, 8.2, 9.0, 9.6], "optB88-vdW": [-0.32, 0.4, 8.7, 9.4, 10.0], "RPBE": [-0.33, 0.38, 8.9, 9.6, 10.1], "bonds_at_the_saddle": "Mo–O 2.69 Å", "log10_prefactor": 12.9}, {"step": "MoO2I2* → MoO2I2(g)", "rev-vdW-DF2": [6.28, 6.28, -47.5, -35.9, -27.9], "r²SCAN+rVV10": [7.0, 7.0, -55.2, -42.3, -33.3], "optB88-vdW": [6.14, 6.14, -46.0, -34.7, -26.9], "RPBE": [4.01, 4.01, -23.3, -16.0, -10.9], "log10_prefactor": 19.3}], "HI*": [{"step": "HI* → H* + I*", "rev-vdW-DF2": [-2.44, 0.02, 12.4, 12.4, 12.4], "r²SCAN+rVV10": [-2.66, 0.01, 12.4, 12.4, 12.4], "optB88-vdW": [-2.44, 0.03, 12.3, 12.3, 12.3], "RPBE": [-2.37, 0.04, 12.1, 12.1, 12.2], "bonds_at_the_saddle": "I–H 1.74 Å", "log10_prefactor": 12.5}, {"step": "HI* + O* → OH* + I*", "rev-vdW-DF2": [-1.33, 0.1, 11.8, 11.9, 12.1], "r²SCAN+rVV10": [-1.49, 0.1, 11.8, 12.0, 12.1], "optB88-vdW": [-1.32, 0.12, 11.6, 11.8, 11.9], "RPBE": [-1.26, 0.18, 10.9, 11.2, 11.4], "bonds_at_the_saddle": "I–H 1.75 Å, H–O 1.74 Å", "log10_prefactor": 12.8}, {"step": "HI* → HI(g)", "values": "as above"}], "H2*": [{"step": "H2* → 2 H*", "rev-vdW-DF2": [-1.01, 0.07, 12.9, 12.9, 13.0], "r²SCAN+rVV10": [-1.13, 0.05, 13.0, 13.1, 13.1], "optB88-vdW": [-0.99, 0.09, 12.7, 12.8, 12.8], "RPBE": [-0.95, 0.07, 12.9, 12.9, 12.9], "bonds_at_the_saddle": "H–H 1.02 Å", "log10_prefactor": 13.5}, {"step": "H2* → H2(g)", "rev-vdW-DF2": [0.4, 0.4, 10.5, 11.1, 11.6], "r²SCAN+rVV10": [0.49, 0.49, 9.5, 10.3, 10.9], "optB88-vdW": [0.35, 0.35, 11.0, 11.6, 11.9], "RPBE": [0.21, 0.21, 12.6, 12.8, 13.0], "log10_prefactor": 14.7}]}, "the_precursor_alone": {"about": "One dose and purge of the precursor on the clean face at 400 °C, in rev-vdW-DF2's simulation.", "gases_given_off_less_taken_up_per_nm2": {"MoO2I2(g)": -11, "MoOI3(g)": 7.0, "I2(g)": 0.067, "MoOI2(g)": 0.014}, "left_on_each_nm2": {"O*": 14}, "doubt": "For its gases to leave at 400 °C, the model's crowding has to weaken their binding: MoOI3's by at least 4.2 eV. On a real face they may stay, or react in another way.", "one_of_its_routes": "MoO2I2(g) → 1/3 Mo(s) + 2/3 MoOI3(g) + 4/3 O*", "steps": [{"step": "MoO2I2(g) → MoO2I2*", "values": "as above"}, {"step": "MoO2I2* → MoOI2* + O*", "times": "2/3", "values": "as above"}, {"step": "MoO2I2* → MoO2* + 2 I*, with no saddle by assumption", "times": "1/3", "values": "as above"}, {"step": "MoOI2* + I* → MoOI3*", "times": "2/3", "rev-vdW-DF2": [0.24, 0.45, 7.8, 8.6, 9.2], "r²SCAN+rVV10": [0.24, 0.51, 7.1, 8.1, 8.7], "optB88-vdW": [0.25, 0.44, 7.9, 8.7, 9.3], "RPBE": [0.32, 0.48, 7.4, 8.3, 9.0], "bonds_at_the_saddle": "Mo–I 3.12 Å", "log10_prefactor": 12.5}, {"step": "MoOI3* → MoOI3(g)", "times": "2/3", "rev-vdW-DF2": [6.97, 6.97, -54.2, -41.4, -32.4], "r²SCAN+rVV10": [7.53, 7.53, -60.1, -46.3, -36.6], "optB88-vdW": [6.79, 6.79, -52.3, -39.8, -31.1], "RPBE": [4.58, 4.58, -28.7, -20.4, -14.5], "log10_prefactor": 19.9}, {"step": "MoO2* → MoO* + O*", "times": "1/3", "values": "as above"}, {"step": "MoO* → Mo(s) + O*, as at a kink, with no saddle by assumption", "times": "1/3", "values": "as above"}]}, "by_thermodynamics": {"about": "Each reactant's most favourable overall reaction by itself or with the film, whatever its rate, among the calculated solids and this network's gases, by rev-vdW-DF2's free energy at 300 °C.", "MoO2I2": {"reaction": "Mo(s) + MoO2I2(g) → MoI2(s) + MoO2(s)", "electronic energy, and free energy at 200, 300 and 400 °C with each gas at 1 bar, in eV": {"rev-vdW-DF2": [-2.69, -1.48, -1.24, -1.01], "r²SCAN+rVV10": [-3.13, -1.92, -1.68, -1.45], "optB88-vdW": [-2.95, -1.74, -1.5, -1.27], "RPBE": [-0.73, 0.47, 0.71, 0.95]}, "agreement": "The functionals disagree on the sign at 300 °C, where they differ by up to 2.39 eV, or 186% of its mean size."}, "HI": {"reaction": "1/2 Mo(s) + HI(g) → 1/2 MoI2(s) + 1/2 H2(g)", "electronic energy, and free energy at 200, 300 and 400 °C with each gas at 1 bar, in eV": {"rev-vdW-DF2": [-0.92, -0.44, -0.35, -0.26], "r²SCAN+rVV10": [-1.01, -0.53, -0.44, -0.35], "optB88-vdW": [-1.03, -0.55, -0.46, -0.37], "RPBE": [-0.55, -0.06, 0.03, 0.12]}, "agreement": "The functionals disagree on the sign at 300 °C, where they differ by up to 0.49 eV, or 153% of its mean size."}, "H2": "none"}, "decomposition_in_the_gas": {"method": "Single points in Gaussian bases in our DFT code, on PBE0-D3(BJ) structures, for the single steps that a search with the learned potential OrbMol-v2 found likeliest. Saddles have transition-state theory's rates, and bonds that break without one a ceiling, from rejoining at every collision. The rates are for 10 Pa of the vapour in 100 Pa of N2, and are forward ones alone, so less is lost where the products rejoin. Surfaces, chains and routes of several steps aren't counted, and can be far faster. Against 5 measured rates of silanes' and aluminium alkyls' eliminations at high pressure, the rates were off by a mean factor of 18.1 in ωB97M-V, 19.8 in PBE0-D3(BJ) and 86.0 in r²SCAN-D4. As free-energy barriers, in ωB97M-V, 8 differences between them of over 0.2 eV (0.68 on average) were 29% off, and 100% had the right sign. So ωB97M-V missed our pass mark (tenfold, with differences under 50% off and 85% right in sign). No transition metal's rate was checked, nor the slowing at low pressure. These rates aren't in the simulation.", "MoO2I2": {"fastest_at_400_°C": "MoO2I2 → MoO2I + I", "log10 of a ceiling on the calculated channels' forward rate per second at 200, 300 and 400 °C": {"ωB97M-V": [-12.8, -8.4, -5.3], "PBE0-D3(BJ)": [-15.4, -10.5, -7.0], "r²SCAN-D4": [-16.6, -11.4, -7.8], "ωB97M(2)": [-16.1, -11.0, -7.5], "CCSD(T)": [-15.3, -10.3, -6.9]}}, "HI": {"fastest_at_400_°C": "HI → H + I", "log10 of a ceiling on the calculated channels' forward rate per second at 200, 300 and 400 °C": {"ωB97M-V": [-24.1, -18.8, -15.0], "PBE0-D3(BJ)": [-24.3, -18.9, -15.1], "r²SCAN-D4": [-24.6, -19.2, -15.3], "ωB97M(2)": [-24.9, -19.4, -15.6], "CCSD(T)": [-25.1, -19.6, -15.7]}}, "H2": {"fastest_at_400_°C": "H2 → 2 H", "log10 of a ceiling on the calculated channels' forward rate per second at 200, 300 and 400 °C": {"ωB97M-V": [-39.8, -31.6, -25.8], "PBE0-D3(BJ)": [-38.0, -30.1, -24.5], "r²SCAN-D4": [-39.4, -31.3, -25.6], "ωB97M(2)": [-39.8, -31.6, -25.8], "CCSD(T)": [-40.2, -31.9, -26.1]}}}}, "simulated_growth": {"about": "Simulated every 25 °C. Growth is the metal's atoms a nm² in the last cycle, and counts from 0.15. It's unlimited, as in chemical vapour deposition, if it's over 30 or if a dose of the precursor by itself still deposits over a quarter as much after 200 to 1,900 s of it, on the shared steps, which lack any traps or routes that this cycle's add. That deposit may then still be changing, by tenfold or more. What one reactant deposits otherwise is named at about that share, and etching is a net loss of the metal. Such rates assume an endless supply of gas. Self-limited growth needn't be saturated, since the cycle may clear the residues that stop a reactant by itself. A window is where growth is self-limited, the metal's share of the deposit is within 9 at.% of the film's, the precursor doesn't go on depositing with its residues, and no foreign solid is named. One is named only if it's favoured at the end of every dose (in unlimited growth, of the precursor's), among the elements and the incomplete set of compounds, nearly all binary, that were calculated. The face also has to hold over one atom a nm² of each of its foreign elements, even if only in whole ligands, so a solid may be favoured within a window too. Of several, the one that gains most for each of its atoms is named, though another may be more stable. All four functionals put every checked deposition from a halide, a carbonyl or RuO4 too far uphill, by about half of its enthalpy's mean size, so a lack of growth, or etching, may be false even where they agree.", "doubt": "In rev-vdW-DF2 MoO2I2's dose is over 10,000 times its vapour pressure at 50 to 75 °C, so it would probably just condense there. The model doesn't let it, so any growth there may be false. Near or below the simulated amounts of O*, DFT's layers rebuild the face or react, so their saturation is unsure, and a real face may go on reacting.", "rev-vdW-DF2": {"outcomes": {"50 °C": "no growth of Mo, with solid MoO2 favoured", "75 to 250 °C": "no growth of Mo", "275 to 425 °C": "no growth of Mo, with solid MoO2 favoured", "450 to 650 °C": "no growth of Mo"}, "°C": [100, 150, 200, 250, 300, 350, 400], "Mo in a cycle": [0, 0, 0, 0, 0, 0, 0], "Mo from the precursor alone": [0, 0, 0, 0, 0.0086, 0, 0], "at_400_°C_where_the_cycles_give_no_growth": {"left_on_each_nm2": {"O*": 14}, "most_limiting_step": "2 OH* → H2O* + O*, in the dose and purge of H2. Its barrier on the bare face is 0.55 eV. Made ten times faster both ways, it raises the growth a few cycles later from 2.4e-05 to 0.0029, the most of 15 tried that pile up no residue. Over the last 20 of 200 more cycles the mean growth is 0.0029 with that haste, and 2.4e-05 without."}}, "r²SCAN+rVV10": {"outcomes": {"50 to 125 °C": "no growth of Mo, with solid MoO2 favoured", "150 to 325 °C": "no growth of Mo", "350 to 425 °C": "no growth of Mo, with solid MoO2 favoured", "450 to 650 °C": "no growth of Mo"}, "°C": [100, 150, 200, 250, 300, 350, 400], "Mo in a cycle": [0, 0, 0, 0, 0, 0, 0], "Mo from the precursor alone": [0, 0, 0, 0.027, 0, 0, 0], "at_400_°C_where_the_cycles_give_no_growth": {"left_on_each_nm2": {"O*": 14}, "most_limiting_step": "2 OH* → H2O* + O*, in the dose and purge of H2. Its barrier on the bare face is 0.61 eV. Made ten times faster both ways, it raises the growth a few cycles later from 0.00072 to 0.0018, the most of 15 tried that pile up no residue. Over the last 20 of 200 more cycles the mean growth is 0.0018 with that haste, and 0.00072 without."}}, "optB88-vdW": {"outcomes": {"50 to 125 °C": "no growth of Mo, with solid MoO2 favoured", "150 to 175 °C": "no growth of Mo", "200 to 500 °C": "no growth of Mo, with solid MoO2 favoured", "525 to 650 °C": "no growth of Mo"}, "°C": [100, 150, 200, 250, 300, 350, 400], "Mo in a cycle": [0, 0, 0, 0, 0, 0, 0], "Mo from the precursor alone": [0, 0, 0.012, 0.025, 0, 0, 0], "at_400_°C_where_the_cycles_give_no_growth": {"left_on_each_nm2": {"O*": 14}, "most_limiting_step": "2 OH* → H2O* + O*, in the dose and purge of H2. Its barrier on the bare face is 0.58 eV. Made ten times faster both ways, it raises the growth a few cycles later from 0.00051 to 0.0026, the most of 15 tried that pile up no residue. Over the last 20 of 200 more cycles the mean growth is 0.0026 with that haste, and 0.00051 without."}}, "RPBE": {"outcomes": {"50 to 500 °C": "no growth of Mo", "525 to 575 °C": "etching", "600 to 650 °C": "no growth of Mo"}, "°C": [100, 150, 200, 250, 300, 350, 400], "Mo in a cycle": [0, 0, 0, 0, 0, 0, 0], "Mo from the precursor alone": [0, 0, 0, 0, 0, 0, 0], "at_400_°C_where_the_cycles_give_no_growth": {"left_on_each_nm2": {"O*": 14}, "most_limiting_step": "OH* + H* → H2O*, in the dose and purge of H2. Its barrier on the bare face is 1.71 eV. Made ten times faster both ways, it raises the growth a few cycles later from -8e-06 to 0.00012, the most of 17 tried that pile up no residue. Over the last 20 of 200 more cycles the mean growth is 0.00012 with that haste, and -8e-06 without."}}, "rev-vdW-DF2, if every adsorbate crowds every other": {"50 °C": "no growth of Mo, with solid MoO2 favoured", "75 to 300 °C": "no growth of Mo", "325 to 425 °C": "no growth of Mo, with solid MoO2 favoured", "450 to 650 °C": "no growth of Mo"}, "rev-vdW-DF2, if a metal atom can join or leave the film with one halogen, as at a kink": {"50 °C": "no growth of Mo, with solid MoO2 favoured", "75 to 250 °C": "no growth of Mo", "275 to 425 °C": "no growth of Mo, with solid MoO2 favoured", "450 to 650 °C": "no growth of Mo"}}, "one_simulated_cycle": {"about": "Cycle 5 of rev-vdW-DF2's simulation at 400 °C, on each nm². Only the largest amounts are given.", "doses": [{"dose": "MoO2I2", "gases_given_off_less_taken_up": {"MoO2I2(g)": -0.0083, "MoOI2(g)": 0.0083}, "left_after_its_purge": {"O*": 14}}, {"dose": "HI", "gases_given_off_less_taken_up": {"HI(g)": -0.039, "H2(g)": 0.019, "I2(g)": 0.013, "I(g)": 0.012}, "left_after_its_purge": {"O*": 14}}, {"dose": "H2", "gases_given_off_less_taken_up": {"H2(g)": -0.0083, "H2O(g)": 0.0083}, "left_after_its_purge": {"O*": 14}}]}, "simulated_window_up_to_400_°C": {"rev-vdW-DF2": "none", "r²SCAN+rVV10": "none", "optB88-vdW": "none", "RPBE": "none", "agreement": "No functional has one.", "rev-vdW-DF2, if every adsorbate crowds every other": "none", "rev-vdW-DF2, if the steps whose tops weren't found have no barrier": "none", "rev-vdW-DF2, if a metal atom can join or leave the film with one halogen, as at a kink": "none"}}